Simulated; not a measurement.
{"formula": "BaSr3O4", "space_group": "Cmmm", "property": "spin–orbit splittings at the band edges", "method": {"name": "r²SCAN with spin–orbit coupling", "program": "dft", "known_error": "In our tests on 11 semiconductors with no atom heavier than tellurium, r²SCAN's split-off energies were typically 5% under the measured ones (in Carrier and Wei, arXiv:cond-mat/0403409), while its gaps are usually too narrow, and its spin splittings have had only one test against measurement (Sakano et al., arXiv:1205.3005)."}, "notes": ["The bands, and so the gap, were made self-consistent with spin–orbit coupling, with no atom moved.", "The crystal has an inversion, which with time reversal keeps every level twofold, so no band's spins are split.", "Coordinates of k are in the reciprocal axes of the conventional cell.", "The remaining notes are on the crystal's structure and ground state.", "The gap in r²SCAN is typically 20 to 30% too narrow, by our tests."], "caution": "The crystal's structure or ground state is in some doubt; see the notes after the results.", "structure": {"cell": {"a": 7.45, "b": 10.522, "c": 3.715}, "sites": [["Ba", "2a", 0, 0, 0], ["Sr", "2b", 0.5, 0, 0], ["Sr", "4f", 0.25, 0.25, 0.5], ["O", "4h", 0.261, 0, 0.5], ["O", "4i", 0, 0.255, 0]], "relaxed_in": "r²SCAN", "starting_structure": "a calculated one from the Alexandria database"}, "values": {"r²SCAN_gap_without_the_coupling_eV": 3.17, "r²SCAN_gap_with_the_coupling_eV": 3.12, "valence_top_at": "zone-boundary point k = (0, 1, 0.5)", "conduction_bottom_at": "zone-boundary point k = (0, 1, 0.5)", "valence_spin_splitting_meV": 0, "valence_spin_splitting_coefficient_α_eV_Å": 0, "conduction_spin_splitting_meV": 0, "conduction_spin_splitting_coefficient_α_eV_Å": 0}, "ground_state": {"method": "r²SCAN", "program": "dft", "energy_above_hull_meV_per_atom": 26, "magnetic_order": "none"}, "notes_on_the_results": {"notes": ["Without the coupling, the valence edge at the zone-boundary point k = (0, 1, 0.5) has three levels within 88 meV. With it, the second pair of levels there lies 50 meV lower than the first, and the third 230 meV lower. The closest fit to one threefold level has a split-off energy of 195 meV. That doesn't count as a value, since without the coupling another level lies only 285 meV beyond them, and may be among those pairs.", "Without the coupling, the conduction edge isn't a threefold level that lies clear of the other bands, so it gets no split-off energy.", "The remaining notes are on the crystal's structure and ground state.", "Learned potentials relaxed some other structures of this formula and put them higher, and DFT didn't calculate them, so one may still be lower."]}, "run_times": {"this_property": ["r²SCAN+SOC single point with band energies (8 atoms, 54 k-points, with a search for the band edges): 28 s on 16 vCPUs (AMD EPYC)."]}}